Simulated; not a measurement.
{"formula": "Ba3PbV4O14", "space_group": "P-1", "property": "spin–orbit splittings at the band edges", "method": {"name": "r²SCAN with spin–orbit coupling", "program": "dft", "known_error": "In our tests on 11 semiconductors with no atom heavier than tellurium, r²SCAN's split-off energies were typically 5% under the measured ones (in Carrier and Wei, arXiv:cond-mat/0403409), while its gaps are usually too narrow, and its spin splittings have had only one test against measurement (Sakano et al., arXiv:1205.3005)."}, "notes": ["The bands, and so the gap, were made self-consistent with spin–orbit coupling, with no atom moved.", "The crystal has an inversion, which with time reversal keeps every level twofold, so no band's spins are split.", "Coordinates of k are in the reciprocal axes of the conventional cell.", "The remaining notes are on the crystal's structure and ground state.", "In our tests on thirteen oxides of pentavalent V, the gap in r²SCAN was from 13% narrower than the measured one to 30% wider, and more often wider."], "values": {"r²SCAN_gap_without_the_coupling_eV": 3.42, "r²SCAN_gap_with_the_coupling_eV": 3.35, "valence_top_at": "near k = (−0.33, 0.08, 0.25)", "conduction_bottom_at": "near k = (−0.38, 0.21, 0.42)", "valence_spin_splitting_meV": 0, "valence_spin_splitting_coefficient_α_eV_Å": 0, "conduction_spin_splitting_meV": 0, "conduction_spin_splitting_coefficient_α_eV_Å": 0}, "structure": {"cell": {"a": 7.348, "b": 7.343, "c": 13.348, "alpha": 99.24, "beta": 93.84, "gamma": 92.12}, "sites": [["Ba", "2i", 0.0798, 0.3336, 0.3403], ["Ba", "2i", 0.2251, 0.76, 0.1593], ["Ba", "2i", 0.3449, 0.3016, 0.6387], ["Pb", "2i", 0.3425, 0.8963, 0.8716], ["V", "2i", 0.1529, 0.815, 0.421], ["V", "2i", 0.182, 0.2105, 0.0847], ["V", "2i", 0.2361, 0.4251, 0.8921], ["V", "2i", 0.4339, 0.8182, 0.6187], ["O", "2i", 0.0125, 0.1133, 0.1401], ["O", "2i", 0.014, 0.3199, 0.5423], ["O", "2i", 0.0605, 0.9555, 0.3476], ["O", "2i", 0.092, 0.4384, 0.7913], ["O", "2i", 0.1036, 0.3038, 0.9732], ["O", "2i", 0.286, 0.3746, 0.1706], ["O", "2i", 0.2817, 0.6688, 0.3484], ["O", "2i", 0.2974, 0.6808, 0.6761], ["O", "2i", 0.2972, 0.9316, 0.5308], ["O", "2i", 0.3099, 0.6396, 0.9527], ["O", "2i", 0.3349, 0.0419, 0.0517], ["O", "2i", 0.4061, 0.3056, 0.4403], ["O", "2i", 0.4079, 0.2999, 0.8476], ["O", "2i", 0.4731, 0.0123, 0.2906]], "relaxed_in": "r²SCAN", "starting_structure": "a calculated one from the Materials Project"}, "ground_state": {"method": "r²SCAN", "program": "dft", "energy_above_hull_meV_per_atom": 0, "magnetic_order": "none"}, "notes_on_the_results": {"notes": ["Without the coupling, neither edge is a threefold level that lies clear of the other bands, so no split-off energy is given."]}, "run_times": {"this_property": ["r²SCAN+SOC single point with band energies (44 atoms, 18 k-points, with a search for the band edges over many further k-points): 60 s on 16 vCPUs (AMD EPYC)."]}}